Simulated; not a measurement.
{"formula": "Rb3Sc3NpS8", "space_group": "R-3m", "property": "Mössbauer parameters", "of": {"nucleus": "237Np"}, "method": {"name": "r²SCAN+rVV10", "program": "dft", "known_error": "In our tests its isomer shifts missed 6 measured ones by 6 mm/s on average, of a range of 92."}, "notes": ["The parameters are for atoms at rest. They are calculated with harder PAW data than usual. Velocities are for the γ ray of 59.54 keV. The coupling is eQVzz, for the ground level's tabulated quadrupole moment Q of +3886 mb (Stone, IAEA, INDC(NDS)-0833, 2021).", "The isomer shift is against NpAl₂, from the density at the nucleus by a straight line that is fitted to the measured shifts of 6 sites. So few sites, of which only one is in a metal, make the known error itself unsure. The one of Np(VI) was missed by 16 mm/s when it was left out of the fit. We haven't compared this nucleus's calculated couplings with measured ones.", "Spin–orbit coupling is left out, which can move the gradients at and beside Np. In our tests it moved some heavy elements' by next to nothing, and Bi's in Bi₂Se₃ by over half.", "The gradients are those of the magnetic state, whose order, uneven filling of the orbitals or slight distortion can give a site a gradient or an asymmetry that the structure's symmetry forbids.", "The remaining notes are on the crystal's structure and ground state.", "A partly filled 5f shell has several states in r²SCAN, and a calculation can end in one that is up to 0.1 eV per atom above the lowest, with another gap and another ranking of the magnetic orders.", "The ground state's moments on neptunium are the spins alone, without the orbital moments that spin–orbit coupling brings. The real moments on neptunium, and their order, may be quite different, or they may vanish.", "r²SCAN puts the filled 5f levels of neptunium too high and the empty ones too low, so the real gap may be much wider than r²SCAN's.", "r²SCAN+rVV10 can choose the wrong magnetic order, or give one to a crystal that really has none."], "structure": {"cell": {"a": 7.652, "c": 23.073}, "sites": [["Rb", "9d", 0.5, 0, 0.5], ["Sc", "9e", 0.5, 0, 0], ["Np", "3a", 0, 0, 0], ["S", "6c", 0, 0, 0.2728], ["S", "18h", 0.1618, 0.8382, 0.6043]], "relaxed_in": "r²SCAN+rVV10", "starting_structure": "a calculated one from the Alexandria database"}, "values": {"sites": {"Np": {"isomer_shift_mm_per_s": -5, "quadrupole_coupling_mm_per_s": null}}}, "ground_state": {"method": "r²SCAN+rVV10", "program": "dft", "energy_above_hull_meV_per_atom": 12, "magnetic_order": "antiferromagnetic"}, "notes_on_the_results": {"notes": ["At Np the calculation gives a quadrupole coupling eQVzz of +29.55 mm/s, from Vzz = +15.1 along c and η = 0.00, with Vzz in 10²¹ V/m².", "No quadrupole coupling is given as a value, since the f shell may be partly filled, and this calculation can't be relied on for which of its orbitals are filled.", "No hyperfine field is given, since at Np it usually comes mostly from the 5f electrons' orbital moment, which needs spin–orbit coupling."]}, "run_times": {"this_property": ["r²SCAN+rVV10 single point with electric field gradients (30 atoms, 64 k-points, spin-polarised, 800 eV cutoff): 15 min on 16 vCPUs (Intel Xeon)."]}}